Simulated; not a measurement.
{"formula": "Ag2Zn3Al", "space_group": "C2/c", "property": "relaxed structure and formation energy", "method": {"name": "r²SCAN", "program": "dft", "known_error": "On alloys and other crystals with few anions or none in our tests, it missed measured formation enthalpies by 0.05 eV per atom and volumes by 1.5% on average. Its competing phases and elements may have used any of our builds. Put on one zero, their energies agreed within 0.13 meV per atom in nine of ten, but about one magnetic run in fifty ended in another state."}, "notes": ["A learned potential took the relaxation's first steps, and DFT finished it. No distortion of lower symmetry was looked for, except any that an order of spins or orbitals brings, so the crystal may be unstable against one.", "The hull is built from a list of measured and predicted phases of these elements, in the same method. Most of those were relaxed by a learned potential and then loosely by DFT, which in a few left the potential's cell as it was.", "In our tests the cohesive energies of 22 transition metals missed by 0.4 eV per atom on average, and a compound carries its elements' errors in proportion.", "The states at the Fermi level are averaged over about 0.1 eV.", "A label such as Zn1 counts that element's sites, in the structure's order.", "The formation energy is relative to fcc Ag, hcp Zn and fcc Al.", "Our list of phases has no other structure of this formula, so none was compared."], "structure": {"cell": {"a": 13.393, "b": 5.528, "c": 4.999, "beta": 90}, "sites": [["Ag", "8f", 0.1639, 0.127, 0.4033], ["Zn", "4e", 0, 0.3849, 0.25], ["Zn", "8f", 0.1656, 0.3777, 0.9143], ["Al", "4e", 0, 0.87, 0.25]], "relaxed_in": "r²SCAN", "before_relaxation": {"source": "a calculated one from the Alexandria database", "space_group": "C2/c", "cell": {"a": 13.482, "b": 5.522, "c": 5.223, "beta": 91.56}, "sites": [["Ag", "8f", 0.1634, 0.1249, 0.4013], ["Zn", "4e", 0, 0.3859, 0.25], ["Zn", "8f", 0.1667, 0.3782, 0.91], ["Al", "4e", 0, 0.8726, 0.25]]}}, "values": {"formation_energy_eV_per_atom": 0.004, "energy_above_hull_meV_per_atom": 47, "cohesive_energy_eV_per_atom": 2.29, "band_gap_eV": 0.0, "states_at_fermi_level_per_eV_per_atom": 0.25, "unenhanced_sommerfeld_coefficient_mJ_per_K2_per_mol_of_atoms": 0.59, "density_g_per_cm3": 7.87, "volume_Å3_per_atom": 15.42, "magnetic_order": "none", "dimensions_of_bonding": 3, "is_polar": false, "nearest_neighbours_Å": {"Zn–Al": 2.68, "Zn–Zn": 2.7, "Ag–Al": 2.73}, "neighbours": {"Ag": "2 Al at 2.73 and 2.80 Å, 7 Zn at 2.73 to 2.91 Å and 3 Ag (1 at 2.85 and 2 at 2.87 Å) [cuboctahedron]", "Zn1": "4 Al (1 at 2.68, 1 at 2.85 and 2 at 2.87 Å), 6 Zn (2 at 2.70, 2 at 2.78 and 2 at 2.80 Å) and 2 Ag at 2.73 Å [cuboctahedron]", "Zn2": "5 Zn at 2.70 to 2.84 Å, 1 Al at 2.73 Å and 6 Ag at 2.74 to 2.91 Å [cuboctahedron]", "Al": "6 Zn at 2.68 to 2.87 Å, 4 Ag (2 at 2.73 and 2 at 2.80 Å) and 2 Al at 2.88 Å [cuboctahedron]"}, "lowest_mixture_of_other_formulas": [{"formula": "AgZn2", "space_group": "Fd-3m", "share_of_atoms": 0.75, "formation_energy_eV_per_atom": -0.048, "structure_is_by_analogy": true}, {"formula": "AgAl", "space_group": "Pmmn", "share_of_atoms": 0.167, "formation_energy_eV_per_atom": -0.043, "structure_is_from": "Alexandria"}, {"formula": "Al", "share_of_atoms": 0.083}], "energy_above_that_mixture_meV_per_atom": 47}, "notes_on_the_results": {"notes": ["No lower state came from starting with parallel spins."]}, "run_times": {"relaxation_and_ground_state": ["The learned potential PET-MAD, first guess at the structure, which DFT may not use (12 atoms): 12 s on 4 vCPUs (AMD EPYC).", "r²SCAN single point, 2 runs (12 atoms): 11 s (192 k-points, light settings) and 16 s (48 k-points, spin-polarised) on 4 vCPUs (AMD EPYC).", "r²SCAN single point, 3 runs (12 atoms): from 10 s to 11 s (both of those: 192 k-points, spin-polarised, light settings) on 16 vCPUs (AMD EPYC), summing to 31 s.", "r²SCAN relaxation, 2 runs (12 atoms): 12 s (192 k-points, 6 steps) and 16 s (480 k-points, 4 steps) on 16 vCPUs (AMD EPYC).", "r²SCAN single point with band energies (12 atoms, 240 k-points, bands at 335 k-points): 12 s on 16 vCPUs (AMD EPYC).", "Together these used 22 vCPU-minutes."]}}